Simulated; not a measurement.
{"formula": "Ca5Sn3F", "space_group": "I4/mcm", "property": "relaxed structure and formation energy", "method": {"name": "r²SCAN", "program": "dft", "known_error": "On alloys and other crystals with few anions or none in our tests, it missed measured formation enthalpies by 0.05 eV per atom and volumes by 1.5% on average. Its competing phases and elements may have used any of our builds. Put on one zero, their energies agreed within 0.13 meV per atom in nine of ten, but about one magnetic run in fifty ended in another state."}, "notes": ["A learned potential took the relaxation's first steps, and DFT finished it. No distortion of lower symmetry was looked for, except any that an order of spins or orbitals brings, so the crystal may be unstable against one.", "The values with spin–orbit coupling rest on a further run, with no atom moved and the spins started along c. All the others leave it out.", "The hull is built from a list of measured and predicted phases of these elements, in the same method. Most of those were relaxed by a learned potential and then loosely by DFT, which in a few left the potential's cell as it was.", "The states at the Fermi level are averaged over about 0.1 eV.", "A label such as Ca1 counts that element's sites, in the structure's order.", "The formation energy is relative to fcc Ca, grey Sn and F₂ molecules.", "Our list of phases has no other structure of this formula, so none was compared."], "caution": "Some of these results are doubtful; see the notes after them.", "values": {"formation_energy_eV_per_atom": -1.358, "energy_above_hull_meV_per_atom": 0, "cohesive_energy_eV_per_atom": 3.7, "band_gap_eV": 0.0, "states_at_fermi_level_per_eV_per_atom": 0.58, "unenhanced_sommerfeld_coefficient_mJ_per_K2_per_mol_of_atoms": 1.36, "density_g_per_cm3": 3.83, "volume_Å3_per_atom": 27.71, "magnetic_order": "ferromagnetic", "kind_of_order_is_decided_in_this_method": false, "net_moment_μB_per_formula_unit": 0.65, "formation_energy_with_spin_orbit_eV_per_atom": -1.361, "band_gap_with_spin_orbit_eV": 0.0, "states_at_fermi_level_with_spin_orbit_per_eV_per_atom": 0.59, "dimensions_of_bonding": 3, "is_polar": false, "nearest_neighbours_Å": {"Ca–F": 2.35, "Sn–Sn": 2.92, "Ca–Sn": 3.21}, "neighbours": {"Ca1": "6 Sn (4 at 3.21 and 2 at 3.75 Å) and 8 Ca at 3.82 Å", "Ca2": "1 F at 2.35 Å, 5 Sn (2 at 3.28, 1 at 3.36 and 2 at 3.40 Å) and 6 Ca at 3.60 to 3.92 Å", "Sn1": "10 Ca (8 at 3.40 and 2 at 3.75 Å)", "Sn2": "1 Sn at 2.92 Å and 8 Ca (2 at 3.21, 4 at 3.28 and 2 at 3.36 Å)", "F": "4 Ca at 2.35 Å [FCa₄ tetrahedron, angles 103 to 113°]"}, "lowest_mixture_of_other_formulas": [{"formula": "Ca10Sn6F", "space_group": "I-42m", "share_of_atoms": 0.809, "formation_energy_eV_per_atom": -1.072, "structure_is_by_analogy": true}, {"formula": "CaF2", "space_group": "Fm-3m", "share_of_atoms": 0.095, "formation_energy_eV_per_atom": -4.245, "structure_is_from": "the Materials Project"}, {"formula": "CaSn", "space_group": "Cmcm", "share_of_atoms": 0.095, "formation_energy_eV_per_atom": -0.75, "structure_is_from": "the Materials Project"}], "energy_above_that_mixture_meV_per_atom": -14}, "structure": {"cell": {"a": 8.153, "c": 15.006}, "sites": [["Ca", "4c", 0, 0, 0], ["Ca", "16l", 0.1597, 0.6597, 0.1523], ["Sn", "4a", 0, 0, 0.25], ["Sn", "8h", 0.3734, 0.8734, 0], ["F", "4b", 0, 0.5, 0.25]], "relaxed_in": "r²SCAN", "before_relaxation": {"source": "a guess, made by putting other elements into another crystal's structure, and relaxing or resizing it with learned potentials", "space_group": "I4/mcm", "cell": {"a": 8.185, "c": 14.992}, "sites": [["Ca", "4c", 0, 0, 0], ["Ca", "16l", 0.1587, 0.6587, 0.1515], ["Sn", "4a", 0, 0, 0.25], ["Sn", "8h", 0.3725, 0.8725, 0], ["F", "4b", 0, 0.5, 0.25]]}}, "notes_on_the_results": {"notes": ["The relaxed crystal is itself among the listed phases, one built by analogy with a form of Sr₅Pb₃F.", "The magnetic order is undecided, since the lowest states are too close to rank with confidence. DFT often gives a metal weak moments that the real one lacks, so this one's may not be real."]}, "run_times": {"relaxation_and_ground_state": ["The learned potential PET-MAD, first guess at the structure, which DFT may not use (18 atoms): 9 s on 4 vCPUs (AMD EPYC).", "r²SCAN single point, 3 runs (18 atoms): from 18 s (75 k-points, light settings) to 25 s (72 k-points, spin-polarised, light settings) on 4 vCPUs (AMD EPYC), summing to 64 s.", "r²SCAN single point, 9 runs: from 8 s (18 atoms, 75 k-points, spin-polarised, light settings) to 41 s (36 atoms, 36 k-points, spin-polarised, light settings) on 16 vCPUs (AMD EPYC), summing to 3.1 min.", "r²SCAN relaxation (18 atoms, 75 k-points, spin-polarised, 5 steps): 18 s on 16 vCPUs (AMD EPYC).", "r²SCAN single point with band energies, 4 runs (18 atoms, 200 k-points, spin-polarised): from 24 s (bands at 15 k-points) to 41 s (bands at 61 k-points) on 16 vCPUs (AMD EPYC), summing to 2.2 min.", "r²SCAN single point with density of states (18 atoms, 75 k-points, 600-point k-mesh for the density of states, spin-polarised): 44 s on 16 vCPUs (AMD EPYC).", "r²SCAN+SOC single point with density of states (18 atoms, 75 k-points, 600-point k-mesh for the density of states): 1.7 min on 16 vCPUs (AMD EPYC).", "Together these used 2.2 vCPU-hours."]}}